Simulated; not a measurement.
{"formula": "EuB2Se4", "space_group": "I422", "property": "magnetic ground state among collinear orders", "method": {"name": "r²SCAN", "program": "dft", "known_error": "On compounds whose moments are Eu's in our tests, it told rightly whether a magnet has a net moment or is an antiferromagnet in 40 of 65, gave a net moment to 25 of the 51 antiferromagnets, and gave moments to all 6 that have no magnetic order. Its competing phases and elements may have used any of our builds. Put on one zero, their energies agreed within 0.13 meV per atom in nine of ten, but about one magnetic run in fifty ended in another state."}, "notes": ["The moments are spins alone, and a site's is that within a sphere whose radius is about 0.4 of its atom's shortest bond.", "r²SCAN can make the volume of a compound of divalent Eu 5% too small.", "r²SCAN puts europium's filled 4f states too high, so the real gap may be much wider than r²SCAN's."], "caution": "Some of these results are doubtful; see the notes after them.", "structure": {"cell": {"a": 7.48, "c": 5.531}, "sites": [["Eu", "2a", 0, 0, 0], ["B", "4c", 0, 0.5, 0], ["Se", "8j", 0.1462, 0.6462, 0.25]], "relaxed_in": "r²SCAN", "starting_structure": "a calculated one, made by putting other elements into a structure from the Materials Project or the Crystallography Open Database and relaxing it with the learned potential PET-OMat"}, "values": {"magnetic_order": "ferromagnetic", "kind_of_order_is_decided_in_this_method": false, "net_moment_μB_per_formula_unit": 7.0, "magnetisation_T": 0.53, "site_moments_μB": {"Eu": 6.91}, "list_of_orders": [{"order": "parallel spins", "energy_meV_per_magnetic_atom": 0}, {"order": "spins opposed in none of the Eu–Eu pairs at 5.53 Å, half at 5.97 Å and all at 7.48 Å", "energy_meV_per_magnetic_atom": 1.0}, {"order": "spins opposed in all of the Eu–Eu pairs at 5.53 Å, half at 5.97 Å and none at 7.48 Å", "energy_meV_per_magnetic_atom": 1.1}, {"order": "spins opposed in all of the Eu–Eu pairs at 5.53 Å, half at 5.97 Å and all at 7.48 Å", "energy_meV_per_magnetic_atom": 1.1}]}, "ground_state": {"method": "r²SCAN", "program": "dft", "energy_above_hull_meV_per_atom": 36}, "notes_on_the_results": {"notes": ["By their coarse meshes of k-points, the list's energies can be several meV off.", "The magnetic order is undecided, since the lowest states are too close to rank with confidence. One of them has opposed spins and no net moment, and the values are for another.", "This is the lowest state found from eight collinear starts. The list's distances and energies, per Eu, are from rougher runs with fewer k-points, on the structure relaxed from parallel spins. With the full k-points, and relaxed only where that promised a gain, the best other state lies 1.0 meV per Eu higher. The gap depends on the order: in r²SCAN and on the same k-points, another state, with opposed spins and no net moment, has a gap of 0.21 eV. The list leaves out further states, from +1.1 up."]}}